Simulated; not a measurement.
{"formula": "Sr2Pd3ZnSb4", "space_group": "P-4m2", "property": "plasma frequency and Fermi velocity", "method": {"name": "r²SCAN", "program": "The DFT code and BoltzTraP2 26.3.1", "known_error": "In our tests on 28 metals, its plasma frequencies missed the measured ones by 13% in the median and were mostly too high, most of all in the magnets Fe and FeSn, at 1.7 and 2.6 times the measured."}, "notes": ["BoltzTraP2 interpolated the bands from 550 irreducible k-points. The sums over the Fermi surface are at 300 K, without spin–orbit coupling. The plasma frequency is Drude's, unscreened. All electrons are taken to have one mean free path λ, which isn't calculated. Correlations that make electrons heavier are left out."], "values": {"plasma_frequency_eV": 3.6, "rms_fermi_velocity_1e5_m_per_s": 6.18, "resistivity_times_mean_free_path_1e-16_ohm_m2": 24.5, "lowest_plasma_frequency_eV": 2.45, "highest_plasma_frequency_eV": 4.06, "resistivity_times_mean_free_path_along_best_axis_1e-16_ohm_m2": 19.7, "resistivity_times_mean_free_path_along_worst_axis_1e-16_ohm_m2": 47.8}, "structure": {"cell": {"a": 4.612, "c": 11.13}, "sites": [["Sr", "2g", 0, 0.5, 0.2479], ["Pd", "1a", 0, 0, 0], ["Pd", "2g", 0, 0.5, 0.6279], ["Zn", "1b", 0.5, 0.5, 0], ["Sb", "1c", 0.5, 0.5, 0.5], ["Sb", "1d", 0, 0, 0.5], ["Sb", "2g", 0, 0.5, 0.866]], "relaxed_in": "r²SCAN", "starting_structure": "a calculated one from the Alexandria database"}, "ground_state": {"method": "r²SCAN", "program": "dft", "energy_above_hull_meV_per_atom": 22, "magnetic_order": "none"}, "notes_on_the_results": {"notes": ["The plasma frequency is 4.06 eV in the ab plane and 2.45 along c, with a root mean square of 3.60. On their own k-mesh, these sums have 0.31 states per eV and atom at the Fermi level.", "The resistivity times λ is 19.7 × 10⁻¹⁶ Ω m² in the ab plane and 47.8 along c, with a harmonic mean of 24.5."]}, "run_times": {"this_property": ["r²SCAN single point with band energies (10 atoms, 196 k-points, bands at 40 k-points): 32 s on 4 vCPUs (AMD EPYC).", "r²SCAN single point with band energies, 6 runs (10 atoms, 196 k-points): from 15 s (bands at 93 k-points) to 42 s (bands at 320 k-points) on 16 vCPUs (AMD EPYC), summing to 3.0 min.", "BoltzTraP2, band interpolation and Boltzmann transport, 4 runs (10 atoms): from 5 s (5 bands, 40 irreducible k-points) to 8 s (6 bands, 550 irreducible k-points) on 4 vCPUs (AMD EPYC), summing to 23 s.", "Together these used 52 vCPU-minutes."]}}